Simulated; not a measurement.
{"formula": "Y2Ni3AuGa4", "space_group": "P-4m2", "property": "electric field gradients and quadrupole couplings", "method": {"name": "r²SCAN", "program": "our DFT code", "known_error": "These runs use our DFT code's usual PAW data, as the ground state did."}, "notes": ["The gradients are for atoms at rest. Vzz is the tensor's principal value of largest size. A coupling is the size of eQVzz/h, for the isotope's tabulated quadrupole moment Q (Stone, IAEA, INDC(NDS)-0833, 2021). A site's number counts its element's sites in the structure's order.", "Spin–orbit coupling is left out, which can move the gradients at and beside Au. In our tests it moved some heavy elements' by next to nothing, and Bi's in Bi₂Se₃ by over half.", "The gradients are those of the magnetic state, whose order, uneven filling of the orbitals or slight distortion can give a site a gradient or an asymmetry that the structure's symmetry forbids. Where it makes a site's atoms differ, the largest is given. An NQR line leaves out the hyperfine field of that order, which would split it."], "caution": "Some of these results are doubtful; see the notes after them.", "values": {"sites": {"Y": {"Vzz_1e21_V_per_m2": 3.92, "asymmetry": 0.19}, "Ni1": {"Vzz_1e21_V_per_m2": -3.37, "asymmetry": 0.0, "isotope": "61Ni", "quadrupole_coupling_size_MHz": 13.2, "highest_NQR_line_MHz": 6.61}, "Ni2": {"Vzz_1e21_V_per_m2": null}, "Au": {"Vzz_1e21_V_per_m2": -1.18, "asymmetry": 0.0, "Vzz_axis": "along c", "isotope": "197Au", "quadrupole_coupling_size_MHz": 15.6, "highest_NQR_line_MHz": 7.82}, "Ga1": {"Vzz_1e21_V_per_m2": -3.15, "asymmetry": 0.0, "isotope": "69Ga", "quadrupole_coupling_size_MHz": 13.0, "highest_NQR_line_MHz": 6.51}, "Ga2": {"Vzz_1e21_V_per_m2": -3.18, "asymmetry": 0.0, "isotope": "69Ga", "quadrupole_coupling_size_MHz": 13.1, "highest_NQR_line_MHz": 6.57}, "Ga3": {"Vzz_1e21_V_per_m2": -3.94, "asymmetry": 0.01, "isotope": "69Ga", "quadrupole_coupling_size_MHz": 16.3, "highest_NQR_line_MHz": 8.14}}}, "structure": {"cell": {"a": 4.05, "c": 10.229}, "sites": [["Y", "2g", 0, 0.5, 0.2637], ["Ni", "1a", 0, 0, 0], ["Ni", "2g", 0, 0.5, 0.6271], ["Au", "1b", 0.5, 0.5, 0], ["Ga", "1c", 0.5, 0.5, 0.5], ["Ga", "1d", 0, 0, 0.5], ["Ga", "2g", 0, 0.5, 0.8531]], "relaxed_in": "r²SCAN", "starting_structure": "a calculated one from the Alexandria database"}, "ground_state": {"method": "r²SCAN", "program": "our DFT code", "energy_above_hull_meV_per_atom": 55, "magnetic_order": "ferromagnetic", "kind_of_order_is_decided_in_this_method": false}, "notes_on_the_results": {"notes": ["In 10²¹ V/m², Vzz comes out as −0.16 (asymmetry 0.18) at Ni2. That isn't given as a value, since it changes much with the k-points.", "At Au, a coarser mesh of k-points changes the gradient by 8%.", "By Löwdin's projections in our DFT code, Au's d orbitals hold 9.54 electrons, and dxy + dx²−y² − (dxz + dyz)/2 − dz² is 0.00, with z along the axis of Vzz. These counts move charge from anions to cations, so they compare only between sites with like neighbours, and to about 0.03 electron. A positive imbalance makes Vzz more positive, but uneven p orbitals, which aren't counted, often outweigh it.", "The gradient at Au is less sure than the known error says. Those of linear gold(I) were 11 to 38% too small, and those of square-planar gold(III) up to 1.9 mm/s off, most of all where the measured one is near zero.", "The gradient at Ni1 is less sure than the known error says. In our repeats of gradients over 0.3 × 10²¹ V/m² that passed our other checks, our DFT code's and VASP's sizes differed by over a quarter at 17 of 48 sites of Ni, against 4% of the sites of most other elements.", "At Y, Ni1, Ga1, Ga2 and Ga3, a coarser mesh of k-points may change the gradient by up to a quarter, or by 0.04 × 10²¹ V/m² where it is small.", "The remaining notes are on the crystal's structure and ground state.", "The magnetic order is undecided, since the lowest states are too close to rank with confidence. DFT often gives a metal weak moments that the real one lacks, so this one's may not be real."]}, "run_times": {"this_property": ["Our DFT code, r²SCAN single point with electric field gradients (10 atoms, 2,312 k-points, spin-polarised): 3.2 min on 16 vCPUs (Intel Xeon).", "Our DFT code, r²SCAN single point with electric field gradients on a coarser k-mesh as a check (10 atoms, 1,152 k-points, spin-polarised): 10 min on 4 vCPUs (Intel Xeon).", "Our DFT code, r²SCAN single point (10 atoms, 576 k-points, spin-polarised): 80 s on 16 vCPUs (AMD EPYC).", "Together these used 1.9 vCPU-hours."]}}